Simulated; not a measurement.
{"formula": "SrAuSi3", "space_group": "I4mm", "property": "optical response and colour of a metal", "method": {"name": "r²SCAN", "program": "dft", "known_error": "In our tests on 21 metals, its reflectance near 633 nm missed the measured one by 4 percentage points in the median, but by 19 to 28 in copper, TiN and AuAl₂, and in an earlier test by 38 in VN."}, "notes": ["The spectrum is that of independent particles, without local fields or spin–orbit coupling. The free electrons' damping isn't calculated, but taken as 0.1 eV. The transitions between bands are smeared by 0.1 eV, and their lifetimes, which would smooth peaks and dips, are left out.", "A reflectance is a flat surface's at normal incidence, and the colour is that of its mirror reflection in daylight. They and ε are means over polarisations. The film is free-standing and has that mean ε, and the sunlight is AM1.5G. The sphere is far smaller than the wavelength, and a value for a range is a mean over photon energy. The dip is the lowest clear local minimum from 390 to 750 nm, and its place is only rough.", "r²SCAN puts the filled d bands of Au too high, so any transitions from them begin too low, in a true metal by some tenths of an eV.", "The lowest plasmon is taken as the first energy at which ε₁ rises through zero with an ε₂ under 2, or under 5 if that zero is sharp. The strongest peak of energy loss can lie far higher. Over 8 eV ε₁ often grazes zero, so the plasmon can be many eV wide, and another zero could have counted. Its energy hasn't been tested against measurement."], "structure": {"cell": {"a": 4.42, "c": 9.936}, "sites": [["Sr", "2a", 0, 0, 0], ["Au", "2a", 0, 0, 0.3656], ["Si", "2a", 0, 0, 0.6195], ["Si", "4b", 0, 0.5, 0.2431]], "relaxed_in": "r²SCAN", "starting_structure": "a calculated one from the Materials Project"}, "values": {"unscreened_plasma_energy_of_free_electrons_eV": 5.13, "least_unscreened_plasma_energy_over_polarisations_eV": 2.56, "polarisation_of_plasmon_and_onset": "across c", "lowest_plasmon_eV": 15.23, "interband_onset_eV": null, "reflectance_percent": {"450 nm": 54, "550 nm": 55, "633 nm": 51, "650 nm": 50}, "permittivity_at_633_nm": {"ε1": 8.3, "ε2": 22}, "dip_in_reflectance": {"wavelength_nm": 690, "reflectance_percent": 49}, "interband_ε2": {"0.5 eV": 28, "0.75 eV": 15, "1 eV": 14, "1.25 eV": 16, "1.5 eV": 17, "2 eV": 23, "3 eV": 19, "5 eV": 8.0}, "colour_CIELAB": {"L*": 78, "a*": -2, "b*": 0, "C*": 2}, "sunlight_absorbed_by_an_opaque_piece_percent": 44, "daylight_through_a_10_nm_film_percent": 20, "width_of_hyperbolic_range_eV": 0.07, "absorption_of_a_small_sphere_in_water_um2_per_um3": {"400 to 700 nm": 10, "700 to 1350 nm": 5.5}, "mean_interband_ε2_from_800_to_2500_nm": 17}, "ground_state": {"method": "r²SCAN", "program": "dft", "energy_above_hull_meV_per_atom": 77, "magnetic_order": "none"}, "notes_on_the_results": {"notes": ["The free electrons' plasma energy is 5.13 eV (6.0 across c and 2.6 along c). The plasmon is given for light polarised across c, where the crystal conducts best. That polarisation's ε₁ first rises through zero at 1.48 eV, but with an ε₂ of 19 that is too damped to count as a plasmon. The lowest zero that is sharp, or has little loss, is the plasmon at 15.23 eV.", "Up to 8 eV, the mean ε₂ of the transitions between bands has a local peak of 24 at 2.1 eV. For light polarised across c, the ε₂ of the transitions between bands is already over 1 at 0.3 eV, the lowest energy that is looked at, so no onset is given. A clear window, in which it stays under 1 just above the plasmon, is looked for only where the plasmon lies under 5 eV.", "At 633 nm, by axis, ε is 5.8 + 27i across c and 13 + 12i along c. Depending on the polarisation, it reflects 55% across c and 41% along c, a contrast of 15 points by the unrounded values.", "The absorption of a small sphere of it in water has no strong, clear peak between 0.5 and 5 eV, but rises to 65 μm² per μm³ by 5 eV. The sphere's plasmon needs ε₁ near −3.5 and a small ε₂.", "From 0.92 eV to 0.99 eV the crystal is hyperbolic: ε₁ is negative for one polarisation and positive for another, and in both larger in size than ε₂. The loss matters least at 0.96 eV, where ε is −23 + 20i across c and 11 + 9.6i along c. Its lower end is set by the positive ε₁, and just beyond it ε is 9.8 + 10i along c. Its upper end is set by the negative ε₁, and just beyond it ε is −19 + 20i across c."]}, "run_times": {"this_property": ["r²SCAN single point with independent-particle optics (5 atoms, 600 k-points, 34 empty bands): 4.0 min on 4 vCPUs (Intel Xeon)."]}}